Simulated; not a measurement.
{"formula": "CsFeSbF6", "space_group": "P1", "property": "relaxed structure and formation energy", "method": {"name": "r²SCAN+U (U = 2.5 eV on Fe)", "program": "dft", "known_error": "On oxides and halides with a U in our tests, it missed measured formation enthalpies by 0.03 eV per atom and volumes by 1% on average. Its competing phases and elements may have used any of our builds. Put on one zero, their energies agreed within 0.13 meV per atom in nine of ten, but about one magnetic run in fifty ended in another state."}, "notes": ["A learned potential took the relaxation's first steps, and DFT finished it. No distortion of lower symmetry was looked for, except any that an order of spins or orbitals brings, so the crystal may be unstable against one.", "The values with spin–orbit coupling rest on a further run, with no atom moved and the spins started along c. All the others leave it out.", "The hull is built from a list of measured and predicted phases of these elements, in the same method. Most of those were relaxed by a learned potential and then loosely by DFT, which in a few left the potential's cell as it was.", "The energies of the metals with a U, and of O₂, F₂ and Cl₂, each have a shift that is fitted to measured formation enthalpies.", "In our tests on fluorides of Cr and Co, the method favoured the metal's higher valence by about 0.2 eV per metal atom, which bears on the energy above the hull.", "A label such as F1 counts that element's sites, in the structure's order.", "The formation energy is relative to bcc Cs, Fe's fitted energy, rhombohedral Sb and F₂'s fitted energy.", "Our list of phases has no other structure of this formula, so none was compared.", "In our tests on five chlorides and bromides, the gap in r²SCAN with a U was up to 1.5 eV too narrow. We have tested no fluoride, whose gap may be several eV too narrow.", "r²SCAN+U can choose the wrong magnetic order, or give one to a crystal that really has none."], "caution": "Some of these results are doubtful; see the notes after them.", "structure": {"cell": {"a": 5.323, "b": 5.727, "c": 6.035, "alpha": 90.09, "beta": 88.02, "gamma": 67.71}, "sites": [["Cs", "1a", 0, 0, 0], ["Fe", "1a", 0.3277, 0.2874, 0.471], ["Sb", "1a", 0.6964, 0.6365, 0.506], ["F", "1a", 0.0372, 0.5233, 0.2654], ["F", "1a", 0.3383, 0.6145, 0.6413], ["F", "1a", 0.4826, 0.9281, 0.2924], ["F", "1a", 0.4807, 0.0857, 0.7205], ["F", "1a", 0.5805, 0.4396, 0.2834], ["F", "1a", 0.9455, 0.2522, 0.5709]], "relaxed_in": "r²SCAN+U (U = 2.5 eV on Fe)", "before_relaxation": {"source": "a calculated one from the Alexandria database", "space_group": "P1", "cell": {"a": 5.537, "b": 5.864, "c": 6.227, "alpha": 89.86, "beta": 88.08, "gamma": 65.73}, "sites": [["Cs", "1a", 0, 0, 0], ["Fe", "1a", 0.3312, 0.3053, 0.4766], ["Sb", "1a", 0.6836, 0.6572, 0.5045], ["F", "1a", 0.0403, 0.5439, 0.28], ["F", "1a", 0.343, 0.624, 0.6475], ["F", "1a", 0.4561, 0.951, 0.2911], ["F", "1a", 0.5374, 0.0747, 0.6989], ["F", "1a", 0.6028, 0.4271, 0.2974], ["F", "1a", 0.9736, 0.2986, 0.6172]]}}, "values": {"formation_energy_eV_per_atom": -2.604, "energy_above_hull_meV_per_atom": 82, "band_gap_eV": 3.48, "gap_is_direct": false, "least_direct_gap_eV": 3.5, "density_g_per_cm3": 4.14, "volume_Å3_per_atom": 18.9, "magnetic_order": "ferromagnetic", "kind_of_order_is_decided_in_this_method": false, "net_moment_μB_per_formula_unit": 4.0, "formation_energy_with_spin_orbit_eV_per_atom": -2.598, "band_gap_with_spin_orbit_eV": 3.46, "dimensions_of_bonding": 3, "is_polar": true, "nearest_neighbours_Å": {"Fe–F": 1.91, "Sb–F": 2.01, "Cs–F": 2.94}, "neighbours": {"Cs": "9 F at 2.94 to 3.47 Å [1 more F at 3.69 Å]", "Fe": "6 F at 1.91 to 2.18 Å", "Sb": "6 F (5 at 2.01 to 2.18 and 1 at 2.69 Å)", "F1 and F3": "1 Fe at 2.08 to 2.17 Å, 1 Sb at 2.10 to 2.18 Å (Fe–F–Sb 97 to 110°) and 2 Cs at 3.07 to 3.47 Å", "F2, F5 and F6": "1 Sb at 2.01 to 2.14 Å, 1 Fe at 2.15 to 2.18 Å (Sb–F–Fe 95 to 105°) and 1 Cs at 2.94 to 3.12 Å", "F4": "1 Fe at 1.91 Å, 1 Sb at 2.69 Å (Fe–F–Sb 98°) and 2 Cs at 3.17 and 3.21 Å"}, "shortest_distances_of_other_pairs_Å": {"Fe–Sb": 3.19}, "lowest_mixture_of_other_formulas": [{"formula": "CsSbF4", "space_group": "Pbam", "share_of_atoms": 0.667, "formation_energy_eV_per_atom": -2.76, "structure_is_from": "the Materials Project"}, {"formula": "FeF2", "space_group": "P4_2/mnm", "share_of_atoms": 0.333, "formation_energy_eV_per_atom": -2.537, "structure_is_from": "the Materials Project"}], "energy_above_that_mixture_meV_per_atom": 82}, "notes_on_the_results": {"notes": ["Another state ties with parallel spins, which are shown by convention.", "The lowest orders that were compared lie within 1 meV per magnetic atom of each other, so in this method the crystal would order only below about 10 K, if at all, unless other pairs of spins couple more strongly.", "The crystal's relaxation moved far from the starting structure.", "Through its 6 F, Fe shares edges with 3 Sb. Through its 6 F, Sb shares edges with 3 Fe. That count leaves out Cs.", "The magnetic order is undecided, since the lowest states are too close to rank with confidence.", "Occupations of the d shells' natural orbitals, out of 1 for each spin, with U = 2.5 eV on Fe: Fe, majority 1.00 × 4, 0.99 and minority 0.99, 0.10, 0.05, 0.04, 0.03.", "The electrons with a U may settle in several states, and this is the lowest that a search found in this cell.", "The band gap is indirect, from the zone-boundary point k = (0, 0.5, 0) to the zone-boundary point k = (0.5, 0, 0). Both edges of the gap belong to the minority spin. The least direct gap within one spin lies at a point near k = (0.12, −0.29, 0.44). Here k is in the reciprocal axes of the conventional cell."]}, "run_times": {"relaxation_and_ground_state": ["The learned potential PET-OMat, first guess at the structure, which DFT may not use (9 atoms): 8 s on 4 vCPUs (Intel Xeon).", "r²SCAN+U single point, 11 runs (9 atoms): from 11 s (48 k-points, light settings) to 53 s (48 k-points, spin-polarised, light settings) on 4 vCPUs (Intel Xeon), summing to 5.3 min.", "r²SCAN+U single point, 10 runs (spin-polarised): from 10 s (18 atoms, 24 k-points, light settings) to 46 s (9 atoms, 216 k-points) on 16 vCPUs (Intel Xeon), summing to 3.4 min.", "r²SCAN+U search for the lowest filling of the orbitals, 2 runs (9 atoms, 3×3×3 k-mesh, spin-polarised, light settings): 30 s each on 4 vCPUs (Intel Xeon).", "r²SCAN+U relaxation (9 atoms, 60 k-points, spin-polarised, 9 steps): 40 s on 16 vCPUs (Intel Xeon).", "r²SCAN+U single point with band energies, 2 runs (9 atoms, 252 k-points, spin-polarised): 23 s (bands at 45 k-points) and 31 s (bands at 204 k-points) on 16 vCPUs (Intel Xeon).", "r²SCAN+U single point with band energies (9 atoms, 48 k-points, bands at 19 k-points, spin-polarised): 25 s on 4 vCPUs (Intel Xeon).", "r²SCAN+U+SOC single point with band energies (9 atoms, 48 k-points, bands at 19 k-points): 16 s on 16 vCPUs (Intel Xeon).", "Together these used 1.9 vCPU-hours."]}}